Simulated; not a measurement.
{"formula": "SrGaO(BO3)", "space_group": "Pccn", "property": "relaxed structure and formation energy", "method": {"name": "r²SCAN", "program": "dft", "known_error": "On oxides and halides in our tests, it missed measured formation enthalpies by 0.07 eV per atom and volumes by 1% on average. Its competing phases and elements may have used any of our builds. Put on one zero, their energies agreed within 0.13 meV per atom in nine of ten, but about one magnetic run in fifty ended in another state."}, "notes": ["The hull is built from a list of measured and predicted phases of these elements, in the same method. Most of those were relaxed by a learned potential and then loosely by DFT, which in a few left the potential's cell as it was.", "A label such as O1 counts that element's sites, in the structure's order.", "The gap in r²SCAN is typically 20 to 30% too narrow, by our tests."], "structure": {"cell": {"a": 8.943, "b": 15.324, "c": 5.809}, "sites": [["Sr", "8e", 0.1171, 0.1489, 0.1121], ["Ga", "8e", 0.2387, 0.5512, 0.1292], ["B", "8e", 0.019, 0.6437, 0.8671], ["O", "8e", 0.0708, 0.6177, 0.0818], ["O", "8e", 0.0969, 0.6236, 0.6676], ["O", "8e", 0.1113, 0.1893, 0.6484], ["O", "8e", 0.2259, 0.0196, 0.8812]], "relaxed_in": "r²SCAN", "before_relaxation": {"source": "a measured one from the Crystallography Open Database", "space_group": "Pccn", "cell": {"a": 8.919, "b": 15.315, "c": 5.813}, "sites": [["Sr", "8e", 0.1131, 0.1523, 0.1129], ["Ga", "8e", 0.2429, 0.5521, 0.1253], ["B", "8e", 0.017, 0.63, 0.858], ["O", "8e", 0.0722, 0.6142, 0.0706], ["O", "8e", 0.0973, 0.6247, 0.6618], ["O", "8e", 0.1115, 0.1758, 0.6014], ["O", "8e", 0.24, 0.025, 0.874]]}}, "values": {"formation_energy_eV_per_atom": -2.698, "energy_above_hull_meV_per_atom": 0, "cohesive_energy_eV_per_atom": 5.87, "band_gap_eV": 4.58, "gap_is_direct": true, "least_direct_gap_eV": 4.58, "density_g_per_cm3": 3.87, "volume_Å3_per_atom": 14.22, "magnetic_order": "none", "dimensions_of_bonding": 3, "is_polar": false, "nearest_neighbours_Å": {"B–O": 1.36, "Ga–O": 1.83, "Sr–O": 2.49}, "neighbours": {"Sr": "8 O at 2.49 to 3.18 Å", "Ga": "4 O (2 at 1.83, 1 at 1.84 and 1 at 1.86 Å) [GaO₄ tetrahedron, angles 107 to 113°]", "B": "3 O (1 at 1.36 and 2 at 1.39 Å)", "O1 and O2": "1 B at 1.39 Å, 1 Ga at 1.84 to 1.86 Å (B–O–Ga 125 to 129°) and 1 Sr at 2.49 to 2.54 Å", "O3": "1 B at 1.36 Å and 4 Sr (3 at 2.49 to 2.76 and 1 at 3.18 Å)", "O4": "2 Ga at 1.83 Å (106° apart) and 2 Sr at 2.58 and 2.89 Å"}, "shortest_distances_of_other_pairs_Å": {"Ga–Ga": 2.91, "Sr–B": 3.04, "Sr–Ga": 3.33, "Sr–Sr": 3.75}, "lowest_mixture_of_other_formulas": [{"formula": "SrGa12O19", "space_group": "P6_3mc", "share_of_atoms": 0.381, "formation_energy_eV_per_atom": -2.172, "structure_is_from": "the Materials Project"}, {"formula": "Sr3(BO3)2", "space_group": "R-3c", "share_of_atoms": 0.327, "formation_energy_eV_per_atom": -3.097, "structure_is_from": "the Materials Project"}, {"formula": "SrB2O4", "space_group": "P2_1/c", "share_of_atoms": 0.292, "formation_energy_eV_per_atom": -2.923, "structure_is_by_analogy": true}], "energy_above_that_mixture_meV_per_atom": -4}, "measured": ["Measured at an unlisted temperature: a = 8.919 Å, b = 15.315 Å and c = 5.813 Å (Yang et al., Crystal Research and Technology, 2004; COD 1511162). The relaxed volume is 0.3% larger. In the measured cell, the relaxed fractional coordinates put the farthest atom 0.34 Å from its measured place.", "Measured: volume 14.18 Å³/atom (diffraction)."], "notes_on_the_results": {"notes": ["DFT reaches this structure both by itself and after a learned potential has taken the relaxation's first steps. No distortion of lower symmetry was looked for, except any that an order of spins or orbitals brings, so the crystal may be unstable against one.", "Through its 8 O, Sr shares faces with 2 Sr, edges with 3 Sr, 1 Ga and 2 B, and corners with 2 Sr, 4 Ga and 2 B. Through its 4 O, Ga shares an edge with 1 Sr, and corners with 4 Sr, 2 Ga (Ga–O–Ga 106°) and 2 B. Through its 3 O, B shares edges with 2 Sr, and corners with 2 Sr and 2 Ga.", "The formation energy is relative to fcc Sr (ferromagnetic in r²SCAN, unlike the real metal; the moments lower that metal by about 8 meV per Sr atom), α-Ga, α-rhombohedral B and O₂ molecules.", "The SrB₂O₄ in the mixture lies 7 meV per atom below a measured form, which is in space group Pbcn (COD 2004652).", "Another structure of this formula, one from the Materials Project in space group Pbam, lies 5 meV per atom above the crystal, which counts as a tie, and its volume is about 4% larger.", "The relaxed crystal is itself among the listed phases, one from the Materials Project, and the Materials Project or the COD lists a sample in its space group.", "No moments survive from a start with parallel spins.", "The band gap is direct, at Γ."]}, "run_times": {"relaxation_and_ground_state": ["The learned potential PET-MAD, first guess at the structure, which DFT may not use (56 atoms): 19 s on 4 vCPUs (Intel Xeon).", "r²SCAN single point, 2 runs (56 atoms, 12 k-points, spin-polarised): 37 to 53 s each on 4 vCPUs.", "r²SCAN single point (56 atoms, 60 k-points): 18 s on 16 vCPUs (AMD EPYC).", "r²SCAN relaxation, 2 runs (56 atoms): 36 s (12 k-points, 5 steps) and 73 s (8 k-points, 7 steps) on 4 vCPUs.", "r²SCAN single point with band energies (56 atoms, 12 k-points, bands at 36 k-points): 4 s on one H100 GPU.", "r²SCAN single point with band energies (56 atoms, 12 k-points, bands at 4 k-points): 32 s on 4 vCPUs (Intel Xeon Platinum 8488C).", "Together these used 21 vCPU-minutes and 4 s of an H100."]}}